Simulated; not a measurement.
{"formula": "V5Fe6Sn", "space_group": "Immm", "property": "relaxed structure and formation energy", "method": {"name": "r²SCAN", "program": "dft", "known_error": "On magnetic metals in our tests, it missed measured formation enthalpies by 0.08 eV per atom and volumes by 2% on average. Its competing phases and elements may have used any of our builds. Put on one zero, their energies agreed within 0.13 meV per atom in nine of ten, but about one magnetic run in fifty ended in another state."}, "notes": ["A learned potential took the relaxation's first steps, and DFT finished it. No distortion of lower symmetry was looked for, except any that an order of spins or orbitals brings, so the crystal may be unstable against one.", "The values with spin–orbit coupling rest on a further run, with no atom moved and the spins started along c. All the others leave it out.", "The hull is built from a list of measured and predicted phases of these elements, in the same method. Most of those were relaxed by a learned potential and then loosely by DFT, which in a few left the potential's cell as it was.", "In our tests the cohesive energies of 22 transition metals missed by 0.4 eV per atom on average, and a compound carries its elements' errors in proportion.", "The states at the Fermi level are averaged over about 0.1 eV.", "A label such as V1 counts that element's sites, in the structure's order.", "The formation energy is relative to bcc V, ferromagnetic bcc Fe and grey Sn.", "Our list of phases has no other structure of this formula, so none was compared.", "r²SCAN puts the magnetic metals Cr, Fe and Co too low in energy beside many of their compounds, so one that has been made can seem unstable, most of all where that element is among its competing phases. In our tests, the formation energies of CoSb, Co₂P, Zr₂Co, HfCo₂, FeGe, FeSi and Cr₃Si lay about 0.1 to 0.2 eV per atom above measured ones, but those of Pt's alloys with Cr or Fe (CrPt₃, FePt, FePt₃ and Fe₃Pt) lay about as far below. r²SCAN puts grey tin, the reference for Sn, about 0.1 eV per atom too far below white tin, the metal (against the real difference in Mehl et al., arXiv:2010.07168). So a metal's formation energy can be about 0.1 eV too high for each Sn atom, as our fit to measured intermetallics also finds, with a wide scatter. That changes its energy above the hull only where elemental Sn is a competing phase.", "r²SCAN can give a metal moments that are too large, or that the real one lacks, and can choose the wrong order."], "structure": {"cell": {"a": 4.206, "b": 5.986, "c": 12.569}, "sites": [["V", "2a", 0, 0, 0], ["V", "4i", 0, 0, 0.334], ["V", "4j", 0.5, 0, 0.1679], ["Fe", "4h", 0, 0.2752, 0.5], ["Fe", "8l", 0, 0.2371, 0.1748], ["Sn", "2d", 0.5, 0, 0.5]], "relaxed_in": "r²SCAN", "before_relaxation": {"source": "a calculated one from the Alexandria database", "space_group": "Immm", "cell": {"a": 4.12, "b": 5.889, "c": 12.337}, "sites": [["V", "2a", 0, 0, 0], ["V", "4i", 0, 0, 0.3322], ["V", "4j", 0.5, 0, 0.1664], ["Fe", "4h", 0, 0.2724, 0.5], ["Fe", "8l", 0, 0.2398, 0.1751], ["Sn", "2d", 0.5, 0, 0.5]]}}, "values": {"formation_energy_eV_per_atom": -0.019, "energy_above_hull_meV_per_atom": 118, "cohesive_energy_eV_per_atom": 4.57, "band_gap_eV": 0.0, "states_at_fermi_level_per_eV_per_atom": 0.7, "unenhanced_sommerfeld_coefficient_mJ_per_K2_per_mol_of_atoms": 1.66, "density_g_per_cm3": 7.44, "volume_Å3_per_atom": 13.18, "magnetic_order": "ferrimagnetic", "kind_of_order_is_decided_in_this_method": true, "net_moment_μB_per_formula_unit": 5.91, "formation_energy_with_spin_orbit_eV_per_atom": -0.02, "band_gap_with_spin_orbit_eV": 0.0, "states_at_fermi_level_with_spin_orbit_per_eV_per_atom": 0.71, "dimensions_of_bonding": 3, "is_polar": false, "nearest_neighbours_Å": {"V–Fe": 2.45, "Fe–Sn": 2.67}, "neighbours": {"V1": "8 Fe (4 at 2.50 and 4 at 2.62 Å), 4 V at 2.98 Å and 2 Sn at 2.99 Å", "V2": "8 Fe (2 at 2.45, 4 at 2.63 and 2 at 2.66 Å), 2 Sn at 2.96 Å and 4 V (2 at 2.96 and 2 at 2.99 Å)", "V3": "8 Fe (2 at 2.50, 2 at 2.53 and 4 at 2.54 Å) and 6 V (2 at 2.96, 2 at 2.98 and 2 at 2.99 Å)", "Fe1": "6 V (4 at 2.50 and 2 at 2.66 Å), 2 Sn at 2.67 Å and 5 Fe (1 at 2.69 and 4 at 3.04 Å)", "Fe2": "7 V at 2.45 to 2.63 Å, 1 Sn at 2.70 Å and 5 Fe (2 at 2.83, 1 at 2.84 and 2 at 3.04 Å)", "Sn": "8 Fe (4 at 2.67 and 4 at 2.70 Å) and 6 V (4 at 2.96 and 2 at 2.99 Å)"}, "lowest_mixture_of_other_formulas": [{"formula": "VFe2", "space_group": "I4/mmm", "share_of_atoms": 0.75, "formation_energy_eV_per_atom": -0.127, "structure_is_by_analogy": true}, {"formula": "V2Sn", "space_group": "I4/mmm", "share_of_atoms": 0.25, "formation_energy_eV_per_atom": -0.17, "structure_is_from": "OQMD"}], "energy_above_that_mixture_meV_per_atom": 118}, "run_times": {"relaxation_and_ground_state": ["The learned potential PET-OMat, first guess at the structure, which DFT may not use (12 atoms): 10 s on 4 vCPUs (AMD EPYC).", "r²SCAN single point, 3 runs (12 atoms, spin-polarised): from 51 s (64 k-points) to 1.7 min (200 k-points, light settings) on 4 vCPUs, summing to 3.4 min.", "r²SCAN relaxation, 2 runs (12 atoms, 243 k-points, spin-polarised): 28 s (10 steps) and 75 s (7 steps) on 16 vCPUs.", "r²SCAN single point, 40 runs (12 atoms, light settings): from 11 s (192 k-points) to 47 s (200 k-points, spin-polarised) on 4 vCPUs, summing to 20 min.", "r²SCAN single point, 43 runs (spin-polarised): from 8 s (24 atoms, 96 k-points, light settings) to 43 s (12 atoms, 192 k-points, light settings) on 16 vCPUs, summing to 13 min.", "r²SCAN single point with band energies (12 atoms, 540 k-points, bands at 233 k-points, spin-polarised): 33 s on 16 vCPUs (AMD EPYC).", "r²SCAN single point with density of states (12 atoms, 135 k-points, 1,080-point k-mesh for the density of states, spin-polarised): 17 s on 16 vCPUs (AMD EPYC).", "r²SCAN+SOC single point with density of states (12 atoms, 135 k-points, 1,080-point k-mesh for the density of states): 52 s on 16 vCPUs (AMD EPYC).", "Together these used 6.0 vCPU-hours."]}}